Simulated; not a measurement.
{"fragment": "AlH(Me-amd)", "formula": "AlC4H10N2", "abbreviations": {"Me-amd": "N,N'-dimethylacetamidinate, C4H9N2"}, "face": "Cu(111)", "about": "Part of a network of reactions for the thermal atomic layer deposition of Cu on itself. The slab was cut from the crystal at rev-vdW-DF2's lattice (a = 3.608 Å), and is 6.2 Å thick, with its lowest 50% of atoms held. In rev-vdW-DF2's tests of this slab with Cl, CO and an adatom, a finer k-mesh than the energies' moved an energy of adsorption by up to 0.02 eV (1.4%), a wider cell (where the site was the same) by 0.03 eV (2.2%), and more held layers by 0.04 eV (3.0%), where the percentages are of those energies' mean size.", "method": "Plane-wave PAW DFT. rev-vdW-DF2 made the structures and vibrations, from starts that learned potentials proposed, and r²SCAN+rVV10, optB88-vdW and RPBE are single points on those structures. optB88-vdW is close kin to rev-vdW-DF2, so their agreement shows little, and RPBE has no dispersion, so it binds large fragments too weakly. A star marks what is adsorbed. Each fragment is alone in its cell on a clean face, where a film that grows is crowded and rough. Energies are electronic, with no zero-point energy unless they say so. The slab is Cu64, with its lowest 32 atoms held, in a cell of 0.90 nm² by 25 Å, with a dipole correction. Its k-mesh is 2×2 shifted for structures and 4×4 shifted for energies, which are extrapolated from a Gaussian smearing of 0.2 eV. Each energy had a search for lower electronic states. rev-vdW-DF2's also tested for a magnet, and the other methods have spin only where it found one. Free molecules and solids were relaxed in rev-vdW-DF2 too, in cells and meshes of their own, and each method has one cutoff for them and the slab. Atoms count as bonded within 1.22 times the sum of their covalent radii plus 0.1 Å, and hollows of different stacking aren't told apart. Wavenumbers are with the slab held still, so by the reduced mass the stretch of a bond to one of its atoms is too low, by up to about half where that atom is much the lighter.", "search": "The learned potential PET-MAD relaxed 112 starts, which were made by docking it at random sites. It then tried 96 changes to the lowest. Another learned potential relaxed 144 more starts. DFT relaxed 5 of the proposed structures.", "known_errors": ["Against 9 binding energies of H, O and small molecules on Ru, Rh and Ir, derived from measurements, the mean absolute error was 0.33 eV (29% of the mean size) in rev-vdW-DF2, 0.49 (43%) in r²SCAN+rVV10, 0.33 (29%) in optB88-vdW and 0.29 (25%) in RPBE. In rev-vdW-DF2, all of them were too strong. RPBE's error is mostly that of NH₃ and two alkanes, which it binds too weakly or not at all. In rev-vdW-DF2, 7 differences between them of over 0.2 eV (0.61 on average) were 25% off, and 100% had the right sign. So rev-vdW-DF2 missed our pass mark (0.2 eV and 25%, with differences under 50% off and 85% right in sign). Trends between faces are barely tested. No measured case had a halogen, a precursor or a large ligand, or was on Mo or a compound.", "In all 26 whole reactions that were checked against tabulated enthalpies (of metal halides, carbonyls and RuO₄), all four methods put the way from the gaseous precursor to the film too far uphill, by a mean 1.6 to 1.9 eV a molecule (47% to 57% of the mean size). Their spread doesn't show this error, and how it's shared among the steps is unknown.", "A random 75 early fragments were searched again, about three times as hard and from another seed. In rev-vdW-DF2 that found a state over 0.1 eV lower (3% of a mean formation energy) in 6 of them, by at most 0.8 eV. The larger ones among them had had about 50 to 65 starts on PET-MAD, where later ones have 112."], "first_starts_that_became_something_else_on_PET-MAD": {"Al(Me-amd)* + H*": 36}, "formation_energy_eV": {"reaction": "Al(solid) + 4 CH4(g) + 2 NH3(g) → AlH(Me-amd)* + 6 H2(g)", "rev-vdW-DF2": 2.42, "r²SCAN+rVV10": 2.72, "optB88-vdW": 2.16, "RPBE": 4.21, "range": "2.05 eV, 71% of their mean size (0.56 eV without RPBE)", "signs": "agree"}, "in_rev-vdW-DF2": {"bonded": "Al to 3 Cu; H to 1 Cu", "bonds_to_the_slab_Å": {"Al1–Cu(s)": [2.44, 2.47, 2.51], "H17–Cu(s)": [1.66]}, "own_bonds_Å": {"Al1–N6": 1.92, "C2–N6": 1.45, "Al1–C7": 2.33, "N6–C7": 1.34, "C7–C8": 1.49, "Al1–N12": 1.92, "C7–N12": 1.34, "N12–C13": 1.45, "Al1–H17": 1.76}, "bader_charge_e": 0.67, "bader_charges_e": {"Al1": 2.08, "C2": 0.36, "N6": -1.36, "C7": 0.97, "C8": 0.01, "N12": -1.36, "C13": 0.36}, "work_function_eV": {"clean": 5.02, "with_it": 3.49}, "d_band_centre_of_the_bonded_atoms_when_clean_eV": -2.44, "largest_move_of_a_slab_atom_Å": 0.16, "wavenumbers_cm-1": "23 33 55 63 81 83 108 121 132 166 204 225 259 282 335 402 497 559 584 586 798 935 1007 1064 1072 1085 1105 1126 1138 1252 1288 1346 1380 1401 1414 1426 1437 1440 1441 1445 1492 1501 2898 2902 2941 2946 2948 2997 3001 3015 3052", "poses_and_their_eV_above_it_on_the_structures_mesh": [["Al to 3 Cu; H to 1 Cu", 0.0], ["Al to 3 Cu", 0.22]], "structure_Å": "Al1 0.00 0.00 1.97; C2 -0.47 -2.67 3.65; H3 0.34 -3.41 3.49; H4 -0.83 -2.78 4.69; H5 -1.29 -2.94 2.97; N6 -0.05 -1.32 3.37; C7 0.97 -0.69 3.97; C8 1.81 -1.29 5.05; H9 1.24 -1.98 5.67; H10 2.26 -0.51 5.68; H11 2.64 -1.85 4.58; N12 1.18 0.50 3.40; C13 2.29 1.37 3.71; H14 2.26 1.72 4.76; H15 3.27 0.89 3.53; H16 2.24 2.26 3.06; H17 -1.47 0.95 1.80; Cu(s) 1.26 0.81 -0.04; Cu(s) -1.36 0.86 0.14; Cu(s) -0.01 -1.41 -0.05"}, "run_times": ["a search for a fragment's poses with the learned potential PET-MAD (81 atoms): 876 s on 16 vCPUs (AMD EPYC).", "relaxations with a learned potential, and not DFT (81 atoms): 28 s on one shared H100.", "rev-vdW-DF2 relaxation of a slab, 6 runs (64 to 81 atoms): 33 to 319 s each on 16 vCPUs (AMD EPYC).", "rev-vdW-DF2 single point on a slab, with a search for lower electronic states, 3 runs (64 to 81 atoms): 22 to 476 s each on 16 vCPUs (AMD EPYC).", "r²SCAN+rVV10 single point on a slab, with a search for lower electronic states, 2 runs (64 to 81 atoms): 210 to 270 s each on 16 vCPUs (AMD EPYC).", "optB88-vdW single point on a slab, with a search for lower electronic states, 2 runs (64 to 81 atoms): 73 to 119 s each on 16 vCPUs (AMD EPYC, Intel Xeon).", "RPBE single point on a slab, with a search for lower electronic states, 2 runs (64 to 81 atoms): 50 to 64 s each on 16 vCPUs (AMD EPYC).", "rev-vdW-DF2 force constants of an adsorbate by finite differences in the DFT code, 3 runs (81 atoms): 475 to 524 s each on 16 vCPUs (AMD EPYC, Intel Xeon)."]}